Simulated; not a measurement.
{"formula": "Cs2UO2Br4", "space_group": "P2_1/c", "property": "relaxed structure and formation energy", "method": {"name": "r²SCAN+rVV10", "program": "dft", "known_error": "On compounds of Pa to Cm in our tests, with or without rVV10, it missed over 50 measured formation enthalpies by 0.07 to 0.08 eV per atom and 147 volumes by 2.2% on average."}, "notes": ["The values with spin–orbit coupling rest on a further run, with no atom moved. All the others leave it out. With Pa to Cm we haven't tested the coupling's effect on the formation energy, which can differ much between functionals.", "The hull is built from a list of measured and predicted phases of these elements, in the same method. Most of those were relaxed by a learned potential and then loosely by DFT, which in a few left the potential's cell as it was.", "In our tests the cohesive energies of Th to Cm missed by up to 1 eV per atom.", "A label such as Br1 counts that element's sites, in the structure's order.", "The formation energy is relative to bcc Cs, α-U, O₂ molecules and solid Br₂.", "Our list of phases has no other structure of this formula, so none was compared.", "Uranium has no stable isotope, so this crystal is radioactive.", "Where empty 5f levels set the gap, that in r²SCAN+rVV10 can be far narrower than a hybrid functional's, and we haven't tested it against measurement.", "With spin–orbit coupling a gap in r²SCAN+rVV10 is usually too narrow, so it needn't be nearer the real one than the gap without."], "values": {"formation_energy_eV_per_atom": -2.294, "energy_above_hull_meV_per_atom": 0, "cohesive_energy_eV_per_atom": 4.43, "band_gap_eV": 2.15, "gap_is_direct": true, "least_direct_gap_eV": 2.15, "density_g_per_cm3": 4.82, "volume_Å3_per_atom": 32.76, "magnetic_order": "none", "formation_energy_with_spin_orbit_eV_per_atom": -2.303, "band_gap_with_spin_orbit_eV": 1.95, "least_direct_gap_with_spin_orbit_eV": 1.95, "dimensions_of_bonding": 3, "is_polar": false, "nearest_neighbours_Å": {"U–O": 1.78, "U–Br": 2.82, "Cs–O": 3.22}, "neighbours": {"Cs": "2 O at 3.22 and 3.33 Å and 8 Br at 3.60 to 3.97 Å", "U": "2 O at 1.78 Å (180° apart) and 4 Br at 2.82 Å [UO₂Br₄ octahedron, uneven bonds]", "O": "1 U at 1.78 Å and 2 Cs at 3.22 and 3.33 Å", "Br1": "1 U at 2.82 Å and 4 Cs at 3.60 to 3.67 Å", "Br2": "1 U at 2.82 Å and 4 Cs at 3.71 to 3.97 Å"}, "lowest_mixture_of_other_formulas": [{"formula": "UO2Br", "space_group": "Cmcm", "share_of_atoms": 0.444, "formation_energy_eV_per_atom": -2.947, "structure_is_from": "the Materials Project"}, {"formula": "CsBr", "space_group": "Pm-3m", "share_of_atoms": 0.333, "formation_energy_eV_per_atom": -2.06, "structure_is_from": "the Materials Project"}, {"formula": "CsBr3", "space_group": "Pnma", "share_of_atoms": 0.222, "formation_energy_eV_per_atom": -1.102, "structure_is_from": "the Materials Project"}], "energy_above_that_mixture_meV_per_atom": -53}, "measured": ["Measured at 100 K: a = 6.350 Å, b = 9.742 Å, c = 9.927 Å and β = 104.51° (Wilson et al., Inorganic Chemistry, 2011; COD 4326620). The relaxed volume is 0.8% smaller. In the measured cell, the relaxed fractional coordinates put every atom within 0.04 Å of its measured place.", "Measured: volume 33.64 Å³/atom (diffraction).", "Measured: volume 33.03 Å³/atom (100 K, diffraction)."], "structure": {"cell": {"a": 6.372, "b": 9.68, "c": 9.862, "beta": 104.24}, "sites": [["Cs", "4e", 0.3258, 0.1186, 0.6628], ["U", "2a", 0, 0, 0], ["O", "4e", 0.2134, 0.1002, 0.963], ["Br", "4e", 0.1571, 0.0602, 0.2869], ["Br", "4e", 0.2576, 0.7404, 0.5279]], "relaxed_in": "r²SCAN+rVV10", "before_relaxation": {"source": "a measured one from the Crystallography Open Database", "space_group": "P2_1/c", "cell": {"a": 6.35, "b": 9.742, "c": 9.927, "beta": 104.51}, "sites": [["Cs", "4e", 0.3236, 0.1175, 0.6605], ["U", "2a", 0, 0, 0], ["O", "4e", 0.2136, 0.0988, 0.9626], ["Br", "4e", 0.1601, 0.0612, 0.2851], ["Br", "4e", 0.2579, 0.739, 0.5288]]}}, "notes_on_the_results": {"notes": ["DFT reaches this structure both by itself and after a learned potential has taken the relaxation's first steps. No distortion of lower symmetry was looked for, except any that an order of spins or orbitals brings, so the crystal may be unstable against one.", "No moments survive from a start with parallel spins.", "The band gap is direct, at the zone-boundary point k = (0.5, 0, 0). The conduction bands are as low at Γ, to within 0.01 eV. Here k is in the reciprocal axes of the conventional cell."]}, "run_times": {"relaxation_and_ground_state": ["r²SCAN+rVV10 single point, 2 runs (18 atoms, 12 k-points): 39 s and 1.7 min (spin-polarised) on 4 vCPUs (AMD EPYC).", "r²SCAN+rVV10 single point, 2 runs (18 atoms): 19 s (60 k-points) and 39 s (20 k-points, spin-polarised) on 16 vCPUs (AMD EPYC).", "r²SCAN+rVV10 relaxation, 3 runs (18 atoms): from 32 s (20 k-points, 2 steps) to 2.6 min (12 k-points, 15 steps) on 16 vCPUs (AMD EPYC), summing to 3.7 min.", "r²SCAN+rVV10 single point with band energies, 2 runs (18 atoms, 20 k-points): 15 s (bands at 10 k-points) and 31 s (bands at 75 k-points) on 16 vCPUs (AMD EPYC).", "r²SCAN+rVV10+SOC single point with band energies, 2 runs (18 atoms, 12 k-points): 85 s (bands at 14 k-points) and 19 min (with a search for the band edges over many further k-points) on 16 vCPUs (AMD EPYC).", "Together these used 7.0 vCPU-hours."]}}